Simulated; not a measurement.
{"property": "formation energy and charge levels of a defect in a 2D semiconductor or insulator", "host": "monolayer GeSe (puckered)", "formula": "GeSe", "defect": "an adatom of Al", "symbol": "Al_ad", "series": ["Adatoms on monolayer GeSe, with what is put in changing", "Monolayers with Al as an adatom, with the host changing"], "method": "Plane-wave PAW DFT in our DFT code, on a free-standing monolayer that repeats only in its plane, with no symmetry and no vibrations. r²SCAN+rVV10 made 109 rough relaxations in a cell of 48 sites at one k-point, from different sites, remade bonds, random moves and net spins, and from the lowest neutral shapes among 120 relaxations in the learned potential PET-MAD and in another. r²SCAN+rVV10 relaxed the lowest few at each charge in the main cell of 100 sites at Γ, and HSE06, which has no dispersion here, relaxed the lowest few of those, and each charge's shape at the next. r²SCAN+rVV10 also tried HSE06's lowest. rev-vdW-DF2 relaxed only r²SCAN+rVV10's lowest, or failing that HSE06's. Each of these three functionals has its own lattice, which is held. Forces were brought under 0.025 eV/Å. The charges from −2 to +2 were tried. The screened hybrid is a single point on HSE06's structure. It is r²SCAN with a share of exact exchange that follows the sheet's calculated screening, from 8% at short range to 100% at long range. Spin–orbit coupling is only in the values that name it, which are single points with any moment along the normal. Each listed charge's lowest state in the main cell was tested by our DFT code's search for lower electronic states. A charged cell is corrected to a lone defect by our own form of the dielectric-slab correction (after Komsa and others, Phys. Rev. X 4, 031044), with r²SCAN+rVV10's static polarisabilities and the far atoms' potentials.", "lab_check_and_known_error": "This kind missed its lab check for levels, sites and ionisation energies, and passed it for the type of doping. The levels were measured by tunnelling in Mo and W dichalcogenides on substrates, while these sheets are free, and are themselves uncertain by 0.1 to 0.35 eV. With spin–orbit shifts added, HSE06's one-electron levels missed 21 measured depths by 0.30 eV on average (14% of the gap, against a mark of 10%), mostly by being shallower, and ordered 87% of clearly different pairs rightly. Its charge transition levels missed 12 by 0.29 eV (15%), the screened hybrid's by 0.27 (14%), and both ordered only 55% rightly. HSE06 had the measured type of doping in 24 of 26 cases, and the site, shape or spin in 10 of 14, some of them measured on thicker crystals, and two hosts' ionisation energies missed by 3% on average. Before doubtful measurements were set aside those were 25 of 29, 10 of 15 and, for three hosts, 6%. No formation energy was checked against a measurement. In r²SCAN+rVV10, and mostly in Mo and W dichalcogenides, a cell about twice as large moved formation energies and levels by 0.02 eV on average (under 1% of the mean energy or gap), though a shallow carrier's can move by 0.2. In that functional VASP repeated 49 formation energies to 0.02 eV on average (0.7% of their mean size), and 99 levels to under 0.01 eV (0.3% of the gap). In 59 cases from across this kind, a search with three times the starts found an HSE06 state that was over 0.1 eV lower (4% of a typical gap) at 10 of 195 charges, by up to 0.85 eV, though at none in a Mo or W dichalcogenide.", "definitions": "A defect counts as named while its guests stay near their sites and no other atom leaves its own by most of a bond. Other defects of the same atoms, such as swaps, weren't searched in full. Charge transition levels are thermodynamic, between the lowest shapes and spins found at each charge, and include the weakly screened energy of charging a sheet in vacuum. Of the band gaps, only the screened hybrid's and G₀W₀'s have that energy too, so a level just beyond another method's edge (a negative depth) can be inside a free sheet's gap. The screened hybrid's depths can be a few tenths of an eV too large, as its gap is mostly wider than G₀W₀'s and lacks spin–orbit coupling. A substrate or a dielectric would narrow the gap, and make donors and acceptors shallower. A carrier spreads over the cell if its mean weight on the outer half of the atoms is over 60% of that on all. A charge that is only such a carrier isn't counted, and a method that doesn't hold a charge has no value for its levels. A defect that is positive at mid-gap acts as a donor, and one that is negative as an acceptor, while a neutral one may still be a deep trap. There two charges are given where a level lies within 0.1 eV, and a neutral defect's spread carrier counts as given up. The screening length is 2π times the in-plane polarisability. One-electron levels are Kohn–Sham eigenvalues above that method's valence band, aligned by the far atoms with no charge correction. They're among the ten bands on either side of the last filled one, less those that spread over the cell. Without spin or spin–orbit coupling each holds two electrons. HSE06's solid reservoirs have r²SCAN+rVV10's cells, which are scaled to its own minimum unless they hold layers, chains or molecules. In a limit that is rich in one of the host's elements, the monolayer sets the other's, and no further compound is considered. A method in which the monolayer is unstable against its elements has no such limits. Heights count from the bent sheet, and nearest atoms are in Å from the defect's middle, with z along the normal. Moments are Hirshfeld's. A small v is a vacancy.", "notes": ["In HSE06 and r²SCAN+rVV10 neutral Al_ad is metastable, since the same atoms are lower as another defect, which is described at the end. No barrier between them was calculated, and no other neutral value is of that form.", "Al_ad(0) ended with another shape in rev-vdW-DF2 than it started with.", "Al_ad(-1) ended with another shape in rev-vdW-DF2 than it started with.", "In HSE06 the level to the charge +2 lies well inside the valence band, and isn't listed.", "In HSE06 the level to the charge -2 lies well inside the conduction band, and isn't listed."], "host_values": {"lattice_constants_Å": {"HSE06": [3.798, 4.605], "r²SCAN+rVV10": [3.765, 4.633], "rev-vdW-DF2": [3.96, 4.285]}, "bonds_in_HSE06_Å": {"Ge–Se": [2.52, 2.57]}, "band_gap_eV": {"HSE06": 1.91, "screened hybrid": 2.65, "r²SCAN+rVV10": 1.61, "rev-vdW-DF2": 1.19, "r²SCAN+rVV10 with spin–orbit coupling": 1.57, "G₀W₀ from r²SCAN, on HSE06's structure": 2.65}, "valence_band_from_the_vacuum_eV": {"HSE06": -5.12, "screened hybrid": -5.51, "r²SCAN+rVV10": -4.99, "rev-vdW-DF2": -4.71, "r²SCAN+rVV10 with spin–orbit coupling": -4.97}, "static_screening_length_in_r²SCAN+rVV10_Å": 46.0, "carriers_trapped_by_the_perfect_sheet": {"about": "In the same cells and methods, the sheet with no defect was searched for a pair of holes or of electrons that traps itself, from joined atoms and broken bonds, and in HSE06 for a single carrier, from a few distortions. A positive depth means that they are lower trapped than in the band, and a negative one that the state is metastable. No barrier to trapping was calculated, and none of this was checked against a measurement.", "states": [{"carriers": "an electron", "structure_in_HSE06": "No bond is made or broken. The largest moment is 0.23 μB, on Ge.", "transition": "(0/-1)", "below_the_conduction_band_eV": {"HSE06": -0.34, "screened hybrid": 0.04}}, {"carriers": "two electrons", "structure_in_HSE06": "Of the host's atoms, these have drawn together: Ge–Ge from 3.94 to 2.61 Å, Ge–Se from 3.45 to 2.61 Å and Ge–Se from 3.45 to 2.74 Å. Of the host's atoms, these have drawn apart: Ge–Se from 2.57 to 3.12 Å, Ge–Se from 2.57 to 3.16 Å and Ge–Se from 2.57 to 3.47 Å. The sheet bends by 0.3 Å across the cell.", "transition": "(0/-2)", "below_the_conduction_band_eV": {"HSE06": -0.17, "screened hybrid": 0.22, "r²SCAN+rVV10": -0.33}}]}, "formation_energy_eV_per_formula_unit": {"HSE06": -0.36, "r²SCAN+rVV10": -0.17, "rev-vdW-DF2": -0.29}}, "formation_energy_when_neutral_eV": {"caution": "Some of these results are doubtful; see the notes after them.", "from fcc Al": {"HSE06": 1.63, "r²SCAN+rVV10": 1.73, "rev-vdW-DF2": 1.68}, "notes_on_the_results": {"caution": ["In HSE06 the neutral adatom has moved one of the sheet's atoms 1.4 Å off its site, so this isn't a plain adatom's value. At the charge 0 the same atoms were 0.5 eV lower as another defect, in HSE06, which isn't counted."]}}, "energy_released_as_the_free_neutral_atom_joins_the_sheet_eV": {"HSE06": 1.8, "r²SCAN+rVV10": 2.01, "rev-vdW-DF2": 1.67}, "charge_with_the_Fermi_level_at_mid_gap": {"HSE06": "+1", "screened hybrid": "+1 or 0", "r²SCAN+rVV10": "+1 or 0", "rev-vdW-DF2": "+1"}, "charges_stable_within_the_gap": {"HSE06": [1, 0, -1], "screened hybrid": [1, 0, -1]}, "charge_transition_levels": [{"transition": "(+1/0)", "caution": "Some of these results are doubtful; see the notes after them.", "from_the_vacuum_eV": {"HSE06": -4.02, "screened hybrid": -4.21, "r²SCAN+rVV10": -4.11, "rev-vdW-DF2": -3.82, "r²SCAN+rVV10 with spin–orbit coupling": -4.11}, "above_the_valence_band_eV": {"HSE06": 1.09, "screened hybrid": 1.3, "r²SCAN+rVV10": 0.88, "rev-vdW-DF2": 0.89, "r²SCAN+rVV10 with spin–orbit coupling": 0.86}, "below_the_conduction_band_eV": {"HSE06": 0.81, "screened hybrid": 1.35, "r²SCAN+rVV10": 0.73, "rev-vdW-DF2": 0.29, "r²SCAN+rVV10 with spin–orbit coupling": 0.71}, "notes_on_the_results": {"caution": ["In HSE06 the neutral adatom has moved one of the sheet's atoms 1.4 Å off its site, so this level may join two forms. At the charge 0 the same atoms were 0.5 eV lower as another defect, in HSE06, which isn't counted."]}}, {"transition": "(0/-1)", "caution": "Some of these results are doubtful; see the notes after them.", "from_the_vacuum_eV": {"HSE06": -3.92, "screened hybrid": -3.89, "r²SCAN+rVV10": -3.93, "rev-vdW-DF2": -4.03, "r²SCAN+rVV10 with spin–orbit coupling": -3.94}, "above_the_valence_band_eV": {"HSE06": 1.19, "screened hybrid": 1.62, "r²SCAN+rVV10": 1.05, "rev-vdW-DF2": 0.68, "r²SCAN+rVV10 with spin–orbit coupling": 1.03}, "below_the_conduction_band_eV": {"HSE06": 0.71, "screened hybrid": 1.03, "r²SCAN+rVV10": 0.55, "rev-vdW-DF2": 0.51, "r²SCAN+rVV10 with spin–orbit coupling": 0.53}, "notes_on_the_results": {"caution": ["In HSE06 the neutral adatom has moved one of the sheet's atoms 1.4 Å off its site, so this isn't a plain adatom's value. At the charge 0 the same atoms were 0.5 eV lower as another defect, in HSE06, which isn't counted."]}}], "agreement_of_the_methods": "HSE06, r²SCAN+rVV10 and rev-vdW-DF2 agree on the sign of the formation energy from the elements, and span 0.10 eV, or 6% of the largest. HSE06, screened hybrid, r²SCAN+rVV10 and rev-vdW-DF2 agree on its charge at mid-gap, though a level lies close to there. From the vacuum, the 4 functionals' (+1/0) levels span 0.39 eV, or 20% of HSE06's gap. From the vacuum, the 4 functionals' (0/-1) levels span 0.14 eV, or 7% of HSE06's gap.", "states": [{"charge": 1, "method": "HSE06", "net_spin_μB": 0, "structure": "One Al lies 1.64 Å beyond the sheet's outer plane of atoms, in a hollow, with 1 Ge at 2.69 Å and 2 Se at 2.74 Å. The sheet bends by 0.2 Å across the cell.", "Bader_charges_e": ["Al +0.84"], "one_electron_levels_in_the_gap_eV": {"HSE06": [], "r²SCAN+rVV10 with spin–orbit coupling": []}, "charge_correction_eV": 0.59, "nearest_atoms": ["Al 0.00 0.00 2.78", "Ge 0.00 -2.03 1.01", "Se -1.83 0.95 0.98", "Se 1.83 0.95 0.98", "Ge 0.00 2.81 1.09"], "next_states_found": [{"higher_by_eV": {"HSE06": 0.04}, "net_spin_μB": 0, "structure": "One Al lies 1.68 Å beyond the sheet's outer plane of atoms, with 1 Se at 2.58 Å and 2 Ge at 2.83 Å. The sheet bends by 0.2 Å across the cell."}]}, {"charge": 0, "method": "HSE06", "net_spin_μB": 1, "structure": "One Ge lies 1.09 Å inwards and 0.92 Å sideways from a site of Ge, with 2 Se at 2.45 and 2.47 Å, 1 Al at 2.47 Å and 1 Ge at 2.51 Å. From it, that site's other neighbours are 1 Se at 3.72 Å. One Al lies 0.66 Å outwards and 1.15 Å sideways from a site of Ge, with 2 Se at 2.46 and 2.52 Å and 1 Ge at 2.47 Å. Of the host's atoms, these have drawn together: Ge–Se from 3.45 to 2.63 Å. Of the host's atoms, these have drawn apart: Ge–Se from 2.57 to 3.59 Å. The sheet bends by 0.2 Å across the cell.", "largest_moments_μB": ["Al 0.59", "Ge 0.07", "Ge 0.07", "Se 0.05"], "Bader_charges_e": ["Ge -0.01", "Al +1.40"], "one_electron_levels_in_the_gap_eV": {"HSE06": ["0.21: up, filled, 41% on Ge, 31% on Al, 28% on Se", "1.51: down, empty, 41% on Ge, 35% on Al, 24% on Se"], "r²SCAN+rVV10 with spin–orbit coupling": ["0.16: filled", "1.21: empty"]}, "nearest_atoms": ["Ge 0.85 0.16 0.05", "Al -0.94 0.18 1.75", "Se -0.33 -0.40 -2.02", "Se -2.02 -1.94 1.12", "Se 2.08 -1.88 0.72", "Ge 2.14 2.01 -1.05", "Se -1.73 2.29 0.61", "Ge -4.04 -0.42 1.10", "Se 2.20 2.84 1.35", "Ge 4.06 -0.32 1.15", "Se 4.10 0.44 -1.23", "Ge 2.08 -2.72 -1.67", "Ge -2.01 1.53 -1.87"], "next_states_found": [{"higher_by_eV": {"HSE06": 0.12}, "net_spin_μB": 1, "structure": "One Al lies 1.62 Å beyond the sheet's outer plane of atoms, in a hollow, with 1 Se at 2.56 Å and 2 Ge at 2.69 and 2.77 Å."}, {"higher_by_eV": {"HSE06": 0.31}, "net_spin_μB": 1, "structure": "One Al lies 1.62 Å beyond the sheet's outer plane of atoms, in a hollow, with 1 Ge at 2.64 Å and 2 Se at 2.72 Å. The sheet bends by 0.1 Å across the cell."}]}, {"charge": -1, "method": "HSE06", "net_spin_μB": 0, "structure": "One Ge lies 0.85 Å inwards and 0.72 Å sideways from a site of Ge, with 2 Se at 2.49 and 2.52 Å, 1 Ge at 2.54 Å and 1 Al at 2.60 Å. From it, that site's other neighbours are 1 Se at 3.48 Å. One Al lies 1.15 Å outwards and 1.23 Å sideways from a site of Ge, with 1 Ge at 2.60 Å and 2 Se at 2.66 and 2.77 Å. Of the host's atoms, these have drawn together: Ge–Se from 3.45 to 2.60 Å. Of the host's atoms, these have drawn apart: Ge–Se from 2.57 to 3.07 Å and Ge–Se from 2.57 to 3.41 Å. The sheet bends by 0.3 Å across the cell.", "Bader_charges_e": ["Ge +0.08", "Al +0.84"], "one_electron_levels_in_the_gap_eV": {"HSE06": ["0.46: filled, 51% on Ge, 27% on Al, 23% on Se"], "r²SCAN+rVV10 with spin–orbit coupling": ["0.47 (×2): filled"]}, "charge_correction_eV": 0.61, "nearest_atoms": ["Ge 0.88 0.05 0.30", "Al -0.88 -0.05 2.21", "Se -0.06 -0.44 -1.95", "Se 2.26 -2.00 0.81", "Ge 2.23 1.85 -0.88", "Se -1.74 -2.18 0.87", "Se -1.47 2.15 0.63", "Ge -3.64 -0.58 1.06", "Se 2.40 2.80 1.48", "Ge 4.20 -0.43 1.24", "Ge 2.32 -2.71 -1.61", "Se 4.25 0.35 -1.12", "Ge -1.73 1.48 -1.87"], "next_states_found": [{"higher_by_eV": {"HSE06": 0.22}, "net_spin_μB": 0, "structure": "One Al lies 1.40 Å beyond the sheet's outer plane of atoms, in a hollow, with 1 Se at 2.62 Å and 2 Ge at 2.74 and 2.82 Å. Of the host's atoms, these have drawn together: Ge–Ge from 3.94 to 2.59 Å and Ge–Se from 3.45 to 2.65 Å. Of the host's atoms, these have drawn apart: Ge–Se from 2.57 to 3.04 Å, Ge–Se from 2.57 to 3.05 Å and Ge–Se from 2.57 to 3.29 Å. The sheet bends by 0.5 Å across the cell."}]}], "lowest_neutral_shapes_of_the_search": [{"method": "r²SCAN+rVV10, roughly, in the small cell", "above_the_lowest_eV": 0.0, "net_spin_μB": 1, "structure": "One Ge lies 0.99 Å inwards and 0.90 Å sideways from a site of Ge, with 2 Se at 2.45 and 2.47 Å, 1 Al at 2.47 Å and 1 Ge at 2.49 Å. From it, that site's other neighbours are 1 Se at 3.67 Å. One Al lies 0.71 Å outwards and 1.22 Å sideways from a site of Ge, with 2 Se at 2.46 and 2.51 Å and 1 Ge at 2.47 Å. Of the host's atoms, these have drawn together: Ge–Se from 3.46 to 2.65 Å. Of the host's atoms, these have drawn apart: Ge–Se from 2.56 to 3.45 Å."}, {"method": "r²SCAN+rVV10, roughly, in the small cell", "above_the_lowest_eV": 0.01, "net_spin_μB": 1, "structure": "One Al lies 1.56 Å beyond the sheet's outer plane of atoms, in a hollow, with 1 Se at 2.54 Å and 2 Ge at 2.65 and 2.72 Å."}, {"method": "r²SCAN+rVV10, roughly, in the small cell", "above_the_lowest_eV": 0.18, "net_spin_μB": 1, "structure": "One Al lies 1.46 Å beyond the sheet's outer plane of atoms, in a hollow, with 2 Se at 2.55 and 2.64 Å and 1 Ge at 2.71 Å. Of the host's atoms, these have drawn apart: Ge–Se from 2.56 to 3.35 Å. The sheet bends by 0.1 Å across the cell."}, {"method": "r²SCAN+rVV10, roughly, in the small cell", "above_the_lowest_eV": 0.25, "net_spin_μB": 1, "structure": "One Al lies 1.75 Å beyond the sheet's outer plane of atoms, in a hollow, with 1 Se at 2.59 Å and 2 Ge at 2.70 and 2.80 Å. Of the host's atoms, these have drawn apart: Ge–Se from 2.52 to 3.07 Å."}], "the_same_neutral_atoms_as_another_defect": {"lower_by_eV": {"HSE06": 0.47, "r²SCAN+rVV10": 0.51}, "method": "HSE06", "net_spin_μB": 1, "structure": "One Se lies 2.07 Å outwards and 0.75 Å sideways from a site of Se, with 1 Al at 2.32 Å and 1 Ge at 2.44 Å. From it, that site's other neighbours are 2 Ge at 3.67 and 4.74 Å. One Al lies 0.15 Å outwards and 0.55 Å sideways from a site of Se, with 1 Se at 2.32 Å and 3 Ge at 2.63, 2.67 and 2.78 Å. The sheet bends by 0.4 Å across the cell."}, "run_times": ["r²SCAN+rVV10 single point in our DFT code (48 atoms): 20 s on 4 vCPUs (AMD EPYC).", "r²SCAN+rVV10 rough relaxations of the search, up to eight in turn, in our DFT code, 20 runs (49 atoms): 158 to 6,301 s each on 4 vCPUs (AMD EPYC 9755).", "relaxations with a learned potential, and not DFT (49 atoms): 9 s on one shared H100.", "relaxations with the learned potential PET-MAD, and not DFT (49 atoms): 66 s on 16 vCPUs (Intel Xeon).", "r²SCAN+rVV10 single point in our DFT code, 7 runs (100 to 101 atoms): 39 to 187 s each on 16 vCPUs (AMD EPYC, AMD EPYC 9755, Intel Xeon 6975P-C, Intel Xeon Platinum 8488C).", "r²SCAN+rVV10 relaxation in our DFT code, 15 runs (101 atoms): 174 to 426 s each on 16 vCPUs (AMD EPYC 9755, Intel Xeon 6975P-C, Intel Xeon Platinum 8488C).", "HSE06 single point in our DFT code (100 atoms): 10 s on one H200.", "HSE06 relaxation in our DFT code, 21 runs (101 atoms): 13 to 42 s each on one H100.", "r²SCAN+rVV10 search for a lower electronic state in our DFT code, 8 runs (101 atoms): 259 to 430 s each on 16 vCPUs (AMD EPYC 9755, Intel Xeon 6975P-C).", "HSE06 search for a lower electronic state in our DFT code, 7 runs (101 atoms): 32 to 40 s each on one H100.", "screened hybrid single point in our DFT code (100 atoms): 30 s on one H200.", "screened hybrid single point with a search for a lower electronic state in our DFT code, 5 runs (101 atoms): 43 to 113 s each on one H100.", "rev-vdW-DF2 single point in our DFT code (100 atoms): 35 s on 16 vCPUs (AMD EPYC).", "rev-vdW-DF2 relaxation with a search for a lower electronic state in our DFT code, 5 runs (101 atoms): 127 to 473 s each on 16 vCPUs (AMD EPYC 9755, Intel Xeon 6975P-C).", "r²SCAN+rVV10 spin–orbit single point in our DFT code (100 atoms): 13 s on one H200.", "r²SCAN+rVV10 spin–orbit single point with a search for a lower electronic state in our DFT code, 5 runs (101 atoms): 13 to 37 s each on one H100."]}